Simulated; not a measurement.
{"formula": "Mg2ZnGa3", "space_group": "Cm", "property": "optical response and colour of a metal", "method": {"name": "r²SCAN", "program": "dft", "known_error": "In our tests on 21 metals, its reflectance near 633 nm missed the measured one by 4 percentage points in the median, but by 19 to 28 in copper, TiN and AuAl₂, and in an earlier test by 38 in VN."}, "notes": ["The spectrum is that of independent particles, without local fields or spin–orbit coupling. The free electrons' damping isn't calculated, but taken as 0.1 eV. The transitions between bands are smeared by 0.1 eV, and their lifetimes, which would smooth peaks and dips, are left out.", "A reflectance is a flat surface's at normal incidence, and the colour is that of its mirror reflection in daylight. They and ε are means over polarisations. The film is free-standing and has that mean ε, and the sunlight is AM1.5G. The sphere is far smaller than the wavelength, and a value for a range is a mean over photon energy.", "The lowest plasmon is taken as the first energy at which ε₁ rises through zero with an ε₂ under 2, or under 5 if that zero is sharp. The strongest peak of energy loss can lie far higher. Over 8 eV ε₁ often grazes zero, so the plasmon can be many eV wide, and another zero could have counted. Its energy hasn't been tested against measurement."], "caution": "The crystal's structure or ground state is in some doubt; see the notes after the results.", "values": {"unscreened_plasma_energy_of_free_electrons_eV": 5.66, "least_unscreened_plasma_energy_over_polarisations_eV": 4.82, "polarisation_of_plasmon_and_onset": "in the direction in which the crystal conducts best", "lowest_plasmon_eV": 13.39, "interband_onset_eV": null, "reflectance_percent": {"450 nm": 74, "550 nm": 70, "633 nm": 68, "650 nm": 68}, "permittivity_at_633_nm": {"ε1": -3.6, "ε2": 53}, "interband_ε2": {"0.5 eV": 21, "0.75 eV": 23, "1 eV": 22, "1.25 eV": 26, "1.5 eV": 39, "2 eV": 50, "3 eV": 21, "5 eV": 3.2}, "plasmonic_quality_−ε1/ε2_at_633_nm": 0.07, "colour_CIELAB": {"L*": 87, "a*": -1, "b*": -3, "C*": 3}, "sunlight_absorbed_by_an_opaque_piece_percent": 34, "daylight_through_a_10_nm_film_percent": 7, "width_of_hyperbolic_range_eV": 0.0, "absorption_of_a_small_sphere_in_water_um2_per_um3": {"400 to 700 nm": 6.2, "700 to 1350 nm": 3.1}, "mean_interband_ε2_from_800_to_2500_nm": 26}, "structure": {"cell": {"a": 11.472, "b": 4.071, "c": 7.052, "beta": 138.53}, "sites": [["Mg", "2a", 0, 0, 0], ["Mg", "2a", 0.1336, 0, 0.6101], ["Zn", "2a", 0.4035, 0, 0.5486], ["Ga", "2a", 0.4141, 0, 0.1894], ["Ga", "2a", 0.7271, 0, 0.0587], ["Ga", "2a", 0.7188, 0, 0.4226]], "relaxed_in": "r²SCAN", "starting_structure": "a guess, made by putting other elements into another crystal's structure, and relaxing or resizing it with learned potentials"}, "ground_state": {"method": "r²SCAN", "program": "dft", "energy_above_hull_meV_per_atom": 32, "magnetic_order": "none"}, "notes_on_the_results": {"notes": ["The free electrons' plasma energy is 5.66 eV (6.2 along b, 5.8 at 7° from a and 4.8 nearly perpendicular to the ab plane). The plasmon is given for light polarised in the direction in which the crystal conducts best. That polarisation's ε₁ first rises through zero at 1.12 eV, but with an ε₂ of 23 that is too damped to count as a plasmon. The lowest zero that is sharp, or has little loss, is the plasmon at 13.39 eV.", "Up to 8 eV, the mean ε₂ of the transitions between bands has a local peak of 58 at 1.8 eV. For light polarised in the direction in which the crystal conducts best, the ε₂ of the transitions between bands is already over 1 at 0.3 eV, the lowest energy that is looked at, so no onset is given. A clear window, in which it stays under 1 just above the plasmon, is looked for only where the plasmon lies under 5 eV.", "At 633 nm, by axis, ε is −15 + 62i at 5° from a, −1.4 + 61i nearly perpendicular to the ab plane and 5.8 + 36i along b. Depending on the polarisation, the reflectance runs from 61 to 73%, a contrast of 13 points by the unrounded values.", "Between 0.5 and 5 eV, a small sphere of it in water absorbs with its most prominent peak at 1.04 eV, where its cross-section for each volume is 3.6 μm² per μm³ and ε is −5.4 + 23i for the polarisation that absorbs most. By 5 eV that cross-section has risen further, to 55. The sphere's plasmon needs ε₁ near −3.5 and a small ε₂.", "From 1.82 eV to 2.35 eV, ε₁ is negative for one polarisation and positive for another, and that is the widest of several such stretches. But to count as hyperbolic it has to be larger in size than ε₂ in both, and no such range is 0.05 eV wide. Within that stretch it comes nearest at 2.12 eV, where ε is −22 + 52i at 5° from a and 9.0 + 38i along b.", "The remaining notes are on the crystal's structure and ground state.", "The crystal's relaxation moved far from the starting structure."]}, "run_times": {"this_property": ["r²SCAN single point with independent-particle optics (6 atoms, 576 k-points, 288-point k-mesh for the optics, 70 bands, k·p interpolation between the k-points): 83 s on 4 vCPUs (AMD EPYC)."]}}